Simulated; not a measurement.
{"formula": "MgFeF5", "space_group": "C2/c", "property": "band gap", "method": {"name": "HSE06, without phonons or spin–orbit coupling", "program": "dft", "known_error": "In our tests on 44 magnetic insulators of 3d metals, HSE06 missed the measured gap, mostly an edge of absorption, by 0.7 eV on average, and was usually too wide."}, "notes": ["Whether the gap is direct is judged in the zone of the magnetic cell, which is twice as large as the crystal's primitive cell and folds its bands.", "Excitations within a partly filled d shell can absorb light far below this gap.", "The remaining notes are on the crystal's structure and ground state.", "r²SCAN+U can choose the wrong magnetic order, or give one to a crystal that really has none."], "values": {"band_gap_eV": 5.04, "gap_type": "direct", "least_direct_gap_eV": 5.04, "sizes_of_the_largest_moments_within_atomic_spheres_μB": {"Fe": 4.1, "F": 0.1}}, "structure": {"cell": {"a": 8.471, "b": 6.111, "c": 7.418, "beta": 116.46}, "sites": [["Mg", "4e", 0, 0.4712, 0.25], ["Fe", "4a", 0, 0, 0], ["F", "4e", 0, 0.1227, 0.25], ["F", "8f", 0.0229, 0.304, 0.952], ["F", "8f", 0.2476, 0.0396, 0.6364]], "relaxed_in": "r²SCAN+U (U = 2.5 eV on Fe)", "starting_structure": "a calculated one from the Materials Project"}, "ground_state": {"method": "r²SCAN+U", "program": "dft", "energy_above_hull_meV_per_atom": 61, "band_gap_eV": 3.72, "magnetic_order": "antiferromagnetic"}, "run_times": {"this_property": ["HSE06 single point with band energies (28 atoms, 18 k-points, bands at 7 k-points, spin-polarised): 30 s on 16 vCPUs (AMD EPYC 9R45)."]}}